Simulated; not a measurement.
{"formula": "AuBr2Cl", "space_group": "P2_1/c", "property": "Mössbauer parameters", "of": {"nucleus": "197Au"}, "method": {"name": "r²SCAN+rVV10", "program": "dft", "known_error": "Those of linear gold(I) were 11 to 38% too small, and those of square-planar gold(III) up to 1.9 mm/s off, most of all where the measured one is near zero."}, "notes": ["Spin–orbit coupling is left out, which can move the gradients at and beside Au. In our tests it moved some heavy elements' by next to nothing, and Bi's in Bi₂Se₃ by over half."], "caution": "The crystal's structure or ground state is in some doubt; see the notes after the results.", "structure": {"cell": {"a": 6.303, "b": 6.347, "c": 12.411, "beta": 110.11}, "sites": [["Au", "4e", 0.1678, 0.0246, 0.4091], ["Br", "4e", 0.1177, 0.2284, 0.5687], ["Br", "4e", 0.4346, 0.2152, 0.8936], ["Cl", "4e", 0.2229, 0.6708, 0.7664]], "relaxed_in": "r²SCAN+rVV10", "starting_structure": "a calculated one from the Open Quantum Materials Database"}, "values": {"sites": {"Au": {"isomer_shift_mm_per_s": null, "quadrupole_splitting_mm_per_s": -0.77, "Vzz_1e21_V_per_m2": -6.64, "asymmetry": 0.76, "Vzz_axis": "at 88° to its shortest bond (to Cl)"}}}, "ground_state": {"method": "r²SCAN+rVV10", "program": "dft", "energy_above_hull_meV_per_atom": 8, "magnetic_order": "none"}, "notes_on_the_results": {"notes": ["The parameters are for atoms at rest. Velocities are for the γ ray of 77.3 keV. The splitting has the sign of eQVzz, for the ground level's tabulated quadrupole moment Q of +547 mb (Stone, IAEA, INDC(NDS)-0833, 2021).", "At Au the isomer shift comes out as +0.29 mm/s.", "By Löwdin's projections in the DFT code, Au's d orbitals hold 9.33 electrons, and dxy + dx²−y² − (dxz + dyz)/2 − dz² is −0.54, with z along the axis of Vzz. These counts move charge from anions to cations, so they compare only between sites with like neighbours, and to about 0.03 electron. A positive imbalance makes Vzz more positive, but uneven p orbitals, which aren't counted, often outweigh it.", "The isomer shift is against a source in Pt, from the density at the nucleus by a straight line that is fitted to the measured shifts of 12 sites. It misses those by nearly a fifth of their range, so the shift isn't given as a value.", "The remaining notes are on the crystal's structure and ground state.", "The crystal's relaxation moved far from the starting structure.", "In our tests on crystals of molecules, so narrow a gap in r²SCAN+rVV10 was typically 25 to 40% narrower than HSE06's."]}, "run_times": {"this_property": ["r²SCAN+rVV10 single point with electric field gradients (16 atoms, 90 k-points): 60 s on 4 vCPUs (Intel Xeon).", "r²SCAN+rVV10 single point (16 atoms, 90 k-points): 10 s on 16 vCPUs (AMD EPYC).", "Together these used 6.7 vCPU-minutes."]}}